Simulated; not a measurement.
{"material": "amorphous Al₂O₃", "defect": "interstitial O", "method": "These results are calculated by density functional theory, in the hybrid HSE06 unless a key names another functional. The film is modelled by 6 periodic cells, with no surface, which were chosen from 8 for a low energy and a wide gap. First the learned potential PET-MAD-S 1.6 quenched them from the melt at about 60 K/ps, with springs to keep hot anions from pairing. r²SCAN then aged each by keeping whichever of over 100 local disturbances lowered it, and r²SCAN+rVV10 relaxed it to zero stress. Plain r²SCAN then relaxed its atoms once more. Each site is a random hollow of a cell. The film only relaxes about the defect, and isn't melted or annealed with it. The search can move the defect by a bond or more, and to another place at each charge. Our plane-wave PAW DFT code relaxed each charge at fixed volume and spin, first in r²SCAN (500 eV) from distorted starts and from the neighbouring charges' structures, and then in HSE06 (450 eV) from the best of those, at the k-point (¼, ¼, ¼), with Γ too for the band edges. Spin–orbit coupling and zero-point motion are left out. Charged cells have Kumagai and Oba's correction, and vertical levels that of Gake et al., both in our own code, with the film's dielectric constants from perturbation theory in r²SCAN, at Γ in one to three of its cells.", "known_error": "In our tests, mostly on vacancies, H and main-group guests in oxides and nitrides, a site's thermodynamic level in HSE06 moved by 0.05 eV in VASP at the same structures (root mean square), by 0.2 in a cell four times as large, and by 0.2 with 60% more starts, which moved a mean of six sites by 0.1. Most hardly moved, and a few by 1 eV or more. Those starts moved HSE06's vertical levels by 0.4 eV, and formation energies in both HSE06 and r²SCAN by 0.2, apart from two sites in Si₃N₄. Where we compared them, HSE06's gaps of such cells lay from about 1.5 eV under measured ones (SiO₂ and AlN) to about 1 over (Nb₂O₅), so whether a level near an edge is in a real film's gap isn't settled.", "check_against_measurements": "In HSE06, eleven vertical levels in amorphous oxides were 0.9 eV from measured absorption, photoemission and detrapping energies (root mean square), which misses our bar of 0.6, though an absorption also has the attraction that these leave out. The error in a change was 1.2 eV, against 2.1 for predicting none. HSE06's thermodynamic levels in two silicate glasses failed against redox potentials in melts: under 80% of pairs were in order, and changes were worse than predicting none. A melt compensates each charge and these cells don't, and the errors follow the defect's charge, by about 1 eV for each unit.", "definitions": "A level is the Fermi level at which two relaxed charges are equal in energy, whatever barrier lies between them. A vertical level keeps the atoms of its first charge, and has no attraction between electron and hole. Each method's edges are its own highest filled and lowest empty levels of the same cell with nothing added. They can be tail states, and they and the film's own traps can lie on the miscoordinated atoms that a fast quench leaves. U is the level at which a charge gains an electron less that at which it loses one. It is given only at sites where every carrier is on or beside the defect, so its mean needn't be the difference of the mean levels. A carrier counts as spread if under about half of it lies in a sphere of 15 atoms' volume. So small a cell can't hold a shallow, hydrogen-like state. A state with no unpaired electron is spin-restricted. Each method has its own state of each charge, which is the lowest that it found, except that one with a spread carrier has to be 0.7 eV lower to count, and one with a carrier trapped elsewhere 0.5 eV. Charges that weren't tried can be lower, as the film itself can trap further carriers. A bond is any contact within 0.45 Å of the covalent radii's sum that no third atom bridges at over 80°. Formation energies have the Fermi level at the method's own valence edge, and exchange atoms with O₂ molecules. They leave out what the glass itself gained, where undoing the defect shows a gain. An atom's spin or share is that in its Voronoi cell.", "charges_tried": ["+1", "0", "−1", "−2"], "site": "6 of 6", "place_angstrom": [6.48, 10.38, 8.43], "the_host_cells_atoms_by_number_of_bonds_in_r2scan": {"Al": {"4": 23, "5": 18, "6": 3}, "O": {"2": 2, "3": 60, "4": 4}}, "structure_before_relaxing_made_from_the_r2scan_host": {"lattice_angstrom": [[10.379, -0.126, -0.168], [-0.122, 10.994, 0.298], [-0.164, 0.294, 10.325]], "positions_angstrom": {"Al1": [9.37, 5.5, 9.98], "Al2": [4.65, 4.14, 8.92], "Al3": [6.24, 9.67, 0.53], "Al4": [5.31, 1.0, 8.33], "Al5": [2.15, 4.43, 6.67], "Al6": [9.16, 10.41, 7.39], "Al7": [10.15, 7.38, 1.06], "Al8": [6.72, 7.25, 6.27], "Al9": [5.57, 5.66, 3.26], "Al10": [0.75, 8.6, 6.04], "Al11": [1.83, 10.7, 7.97], "Al12": [3.55, 9.36, 9.43], "Al13": [1.16, 7.33, 8.89], "Al14": [2.05, 1.73, 5.33], "Al15": [7.47, 1.43, 6.8], "Al16": [10.28, 11.08, 3.56], "Al17": [8.65, 8.2, 3.78], "Al18": [3.04, 5.98, 4.01], "Al19": [3.95, 3.55, 1.84], "Al20": [4.0, 6.62, 7.93], "Al21": [2.92, 0.42, 2.65], "Al22": [7.67, 2.97, 0.29], "Al23": [0.22, 1.63, 0.87], "Al24": [8.01, 4.48, 5.14], "Al25": [8.55, 0.62, 9.44], "Al26": [1.61, 8.7, 3.57], "Al27": [1.1, 4.72, 2.21], "Al28": [7.91, 8.29, 9.04], "Al29": [9.87, 2.8, 3.22], "Al30": [7.86, 5.78, 2.03], "Al31": [0.35, 6.05, 4.68], "Al32": [4.38, 8.55, 2.34], "Al33": [7.7, 0.39, 2.15], "Al34": [0.78, 10.07, 10.88], "Al35": [10.03, 5.36, 7.37], "Al36": [4.69, 3.72, 5.64], "Al37": [6.99, 10.04, 4.84], "Al38": [2.98, 2.4, 10.17], "Al39": [3.97, 9.02, 6.15], "Al40": [5.11, 0.81, 4.88], "Al41": [5.52, 6.89, 0.17], "Al42": [7.06, 4.31, 7.69], "Al43": [6.58, 2.65, 3.2], "Al44": [0.52, 2.28, 8.1], "O45": [4.55, 5.19, 4.71], "O46": [7.18, 8.22, 4.81], "O47": [6.41, 8.48, 9.95], "O48": [0.77, 9.97, 4.61], "O49": [6.97, 5.53, 6.29], "O50": [1.69, 1.3, 7.05], "O51": [0.57, 3.09, 1.83], "O52": [8.92, 2.34, 10.09], "O53": [8.6, 4.95, 8.4], "O54": [5.81, 9.51, 2.21], "O55": [10.44, 4.52, 3.46], "O56": [5.61, 1.06, 6.58], "O57": [8.2, 3.13, 3.87], "O58": [7.76, 3.13, 6.46], "O59": [5.17, 9.98, 5.28], "O60": [2.89, 7.78, 8.69], "O61": [2.81, 4.63, 2.67], "O62": [3.76, 3.77, 0.11], "O63": [8.71, 7.18, 10.12], "O64": [7.9, 10.87, 6.22], "O65": [0.64, 3.85, 7.33], "O66": [8.39, 4.48, 0.94], "O67": [7.63, 10.67, 0.83], "O68": [3.2, 5.08, 7.87], "O69": [5.5, 3.97, 2.48], "O70": [1.29, 2.3, 9.73], "O71": [0.74, 8.18, -0.24], "O72": [4.92, 7.58, 6.72], "O73": [1.93, 5.6, 5.42], "O74": [5.42, 2.56, 4.56], "O75": [4.33, 7.06, 3.25], "O76": [9.32, 1.2, 2.35], "O77": [6.41, 3.8, 9.38], "O78": [3.05, 9.62, 2.83], "O79": [6.94, 1.99, 1.59], "O80": [3.31, 0.85, 4.36], "O81": [7.06, 1.18, 8.53], "O82": [4.19, 8.06, 0.6], "O83": [9.46, 1.14, 7.66], "O84": [2.98, 3.16, 5.77], "O85": [8.5, 10.0, 3.59], "O86": [2.47, 8.45, 5.41], "O87": [6.21, 6.28, 1.62], "O88": [0.34, 5.85, 1.19], "O89": [2.14, 10.47, 9.74], "O90": [10.05, 7.63, 4.68], "O91": [1.61, 6.89, 3.4], "O92": [10.93, 8.78, 1.91], "O93": [3.58, 1.74, 1.61], "O94": [5.32, 3.91, 7.24], "O95": [10.02, 11.2, 10.48], "O96": [4.12, 2.17, 8.88], "O97": [3.39, 10.0, 7.56], "O98": [0.5, 5.73, 9.14], "O99": [4.87, 10.58, 9.69], "O100": [1.16, 11.48, 2.37], "O101": [6.63, 0.63, 3.67], "O102": [5.1, 6.08, 9.18], "O103": [7.79, 7.94, 7.4], "O104": [0.53, 7.24, 7.24], "O105": [0.4, 9.88, 7.29], "O106": [7.31, 5.49, 3.72], "O107": [0.53, 1.77, 4.43], "O108": [8.49, 9.93, 8.92], "O109": [8.81, 7.24, 2.33], "O110": [9.52, 5.26, 5.68], "O111": [6.48, 10.38, 8.43]}}, "gap_in_hse06_ev": 5.28, "gap_in_r2scan_ev": 4.16, "levels": [{"charges": "+1/0", "above_valence_edge_in_hse06_ev": 0.46, "below_conduction_edge_in_hse06_ev": 4.81, "above_valence_edge_in_r2scan_ev": -0.36}, {"charges": "0/−1", "above_valence_edge_in_hse06_ev": 2.16, "below_conduction_edge_in_hse06_ev": 3.12, "above_valence_edge_in_r2scan_ev": 1.06}, {"charges": "−1/−2", "above_valence_edge_in_hse06_ev": 1.76, "below_conduction_edge_in_hse06_ev": 3.51, "above_valence_edge_in_r2scan_ev": 1.05}, {"charges": "0/−2", "above_valence_edge_in_hse06_ev": 1.96, "below_conduction_edge_in_hse06_ev": 3.31, "above_valence_edge_in_r2scan_ev": 1.06}], "vertical_levels": [{"from_charge": "+1", "to_charge": "0", "above_valence_edge_in_hse06_ev": 2.55, "below_conduction_edge_in_hse06_ev": 2.72}, {"from_charge": "−1", "to_charge": "−2", "above_valence_edge_in_hse06_ev": 3.83, "below_conduction_edge_in_hse06_ev": 1.45}, {"from_charge": "−2", "to_charge": "−1", "above_valence_edge_in_hse06_ev": 0.35, "below_conduction_edge_in_hse06_ev": 4.92}], "u_by_charge_in_hse06_ev": {"0": 1.7, "−1": -0.4}, "states_in_hse06": [{"charge": "+1", "unpaired_electrons": 1, "carriers": "on or beside the defect", "lowest_of_the_charges_tried_at_fermi_levels": "below 0.46 eV", "formation_energy_in_hse06_ev": 0.51, "formation_energy_in_r2scan_ev": 1.16, "correction_included_in_hse06_ev": 0.33, "bonds_of_the_added_O": "O at 1.32, Al at 2.13 Å", "O_atoms_that_moved_over_1.2_angstrom_and_may_have_moved_the_defect": 1, "new_bonds_between_anions": ["O103–O111 at 1.32 Å"], "atoms_with_most_spin": [{"atom": "O111", "spin": 0.61}, {"atom": "O103", "spin": 0.28, "from_the_added_atom_angstrom": 1.3, "bonds": "O at 1.32, Al at 1.88, Al at 1.95 Å"}], "unpaired_electrons_tried_in_either_method": [1, 3], "starts": {"HSE06": 2, "r²SCAN": 27}, "largest_force_ev_per_angstrom": 0.012, "relaxed_positions_of_atoms_that_moved_over_0.15_angstrom": {"Al8": [6.48, 7.12, 6.05], "Al28": [7.9, 8.37, 9.23], "O103": [7.59, 7.92, 7.43], "O111": [8.65, 8.43, 6.83]}}, {"charge": "0", "unpaired_electrons": 0, "carriers": "on or beside the defect", "lowest_of_the_charges_tried_at_fermi_levels": "above 0.46 eV and below 1.96 eV", "formation_energy_in_hse06_ev": 0.98, "formation_energy_in_r2scan_ev": 0.81, "bonds_of_the_added_O": "O at 1.47, Al at 1.98, Al at 2.02 Å", "O_atoms_that_moved_over_1.2_angstrom_and_may_have_moved_the_defect": 1, "new_bonds_between_anions": ["O103–O111 at 1.47 Å"], "other_minima": [{"uncorrected_energy_over_this_in_hse06_ev": 0.28, "unpaired_electrons": 0}, {"uncorrected_energy_over_this_in_hse06_ev": 0.52, "unpaired_electrons": 0}], "unpaired_electrons_tried_in_either_method": [0, 2], "starts": {"HSE06": 4, "r²SCAN": 35}, "largest_force_ev_per_angstrom": 0.009, "relaxed_positions_of_atoms_that_moved_over_0.15_angstrom": {"Al6": [9.09, 10.23, 7.4], "Al8": [6.52, 7.2, 6.12], "O72": [4.8, 7.53, 6.65], "O103": [7.21, 8.18, 7.44], "O111": [8.66, 8.31, 7.22]}}, {"charge": "−1", "unpaired_electrons": 1, "carriers": "on or beside the defect", "formation_energy_in_hse06_ev": 3.14, "formation_energy_in_r2scan_ev": 1.86, "correction_included_in_hse06_ev": 0.23, "bonds_of_the_added_O": "Al at 1.74, Al at 1.86, Al at 1.87 Å", "O_atoms_that_moved_over_1.2_angstrom_and_may_have_moved_the_defect": 2, "atoms_with_most_spin": [{"atom": "O99", "spin": 0.64, "from_the_added_atom_angstrom": 2.7, "bonds": "Al at 1.92, Al at 1.92, Al at 2.05 Å"}, {"atom": "O100", "spin": 0.29, "from_the_added_atom_angstrom": 4.7, "bonds": "Al at 1.77, Al at 1.85, Al at 2.02 Å"}], "other_minima": [{"uncorrected_energy_over_this_in_hse06_ev": 0.24, "unpaired_electrons": 1}], "unpaired_electrons_tried_in_either_method": [1], "starts": {"HSE06": 2, "r²SCAN": 35}, "largest_force_ev_per_angstrom": 0.034, "relaxed_positions_of_atoms_that_moved_over_0.15_angstrom": {"Al2": [4.6, 3.89, 8.9], "Al3": [6.22, 9.72, 0.69], "Al4": [5.15, 0.69, 8.3], "Al6": [9.0, 10.46, 7.4], "Al7": [10.12, 7.47, 0.91], "Al11": [1.75, 10.39, 7.51], "Al15": [7.26, 1.45, 6.79], "Al21": [2.99, 0.38, 2.52], "Al26": [1.57, 8.78, 3.3], "Al34": [0.93, 10.13, 10.63], "Al35": [10.07, 5.19, 7.4], "Al38": [3.01, 2.09, 10.28], "Al39": [4.2, 9.14, 6.45], "Al44": [0.64, 2.11, 8.09], "O48": [0.75, 9.79, 4.5], "O50": [1.72, 1.12, 6.92], "O54": [5.89, 9.38, 2.35], "O56": [5.47, 1.2, 6.52], "O62": [3.76, 3.62, 0.07], "O71": [0.68, 8.17, -0.39], "O78": [3.14, 9.55, 3.05], "O81": [6.95, 0.98, 8.48], "O86": [2.42, 9.2, 6.34], "O89": [2.07, 10.22, 9.2], "O90": [9.89, 7.52, 4.74], "O91": [1.69, 7.09, 3.71], "O92": [11.03, 8.8, 1.69], "O93": [3.67, 1.86, 1.78], "O97": [4.3, 10.06, 7.93], "O99": [2.33, 11.25, 11.31], "O100": [1.14, 11.61, 2.54], "O103": [7.64, 7.98, 7.42], "O104": [0.66, 7.15, 7.12], "O105": [0.09, 9.83, 7.09], "O110": [9.57, 5.11, 5.72], "O111": [4.71, 10.74, 10.19]}}, {"charge": "−2", "unpaired_electrons": 0, "lowest_of_the_charges_tried_at_fermi_levels": "above 1.96 eV", "formation_energy_in_hse06_ev": 4.9, "formation_energy_in_r2scan_ev": 2.92, "correction_included_in_hse06_ev": 0.83, "bonds_of_the_added_O": "Al at 1.73, Al at 1.80, Al at 1.81 Å", "O_atoms_that_moved_over_1.2_angstrom_and_may_have_moved_the_defect": 2, "other_minima": [{"uncorrected_energy_over_this_in_hse06_ev": 0.33, "unpaired_electrons": 0}], "unpaired_electrons_tried_in_either_method": [0], "starts": {"HSE06": 3, "r²SCAN": 18}, "largest_force_ev_per_angstrom": 0.014, "relaxed_positions_of_atoms_that_moved_over_0.15_angstrom": {"Al2": [4.61, 3.84, 8.9], "Al4": [5.18, 0.71, 8.2], "Al7": [10.16, 7.48, 0.94], "Al10": [0.6, 8.55, 6.01], "Al11": [1.94, 10.37, 7.45], "Al15": [7.33, 1.45, 6.77], "Al21": [2.9, 0.34, 2.41], "Al26": [1.53, 8.79, 3.36], "Al34": [1.03, 10.19, 10.7], "Al35": [10.09, 5.2, 7.42], "Al38": [3.05, 1.92, 10.3], "Al39": [4.15, 9.12, 6.36], "Al44": [0.71, 2.09, 8.09], "O48": [0.66, 9.79, 4.53], "O50": [1.77, 1.11, 6.9], "O56": [5.55, 1.16, 6.47], "O62": [3.79, 3.6, 0.05], "O65": [0.75, 3.73, 7.39], "O76": [9.24, 1.23, 2.48], "O78": [3.1, 9.53, 3.1], "O81": [6.99, 1.02, 8.45], "O86": [2.39, 9.06, 6.22], "O89": [1.98, 10.21, 9.16], "O90": [9.86, 7.5, 4.76], "O91": [1.66, 7.08, 3.7], "O92": [11.03, 8.82, 1.73], "O93": [3.63, 1.87, 1.81], "O96": [4.12, 2.01, 8.85], "O97": [3.96, 10.21, 7.75], "O99": [2.55, 11.17, 11.25], "O100": [1.05, 11.6, 2.61], "O105": [0.18, 9.85, 7.12], "O110": [9.57, 5.1, 5.74], "O111": [4.86, 10.63, 9.94]}}]}